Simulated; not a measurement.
{"formula": "Ba2SnGe", "space_group": "Amm2", "property": "electric field gradients and quadrupole couplings", "method": {"name": "r²SCAN", "program": "dft", "known_error": "In our tests on 74 crystals, 83 quadrupole couplings of various elements lay typically 10% from the measured ones, and within 25% four times in five, though small ones can be far off."}, "notes": ["The gradients are for atoms at rest. Vzz is the tensor's principal value of largest size. A coupling is the size of eQVzz/h, for the isotope's tabulated quadrupole moment Q (Stone, IAEA, INDC(NDS)-0833, 2021). A site's number counts its element's sites in the structure's order.", "Spin–orbit coupling is left out, which can move the gradients at and beside Sn. In our tests it moved some heavy elements' by next to nothing, and Bi's in Bi₂Se₃ by over half."], "caution": "Some of these results are doubtful; see the notes after them.", "values": {"sites": {"Ba1": {"Vzz_1e21_V_per_m2": 2.01, "asymmetry": 0.1, "Vzz_axis": "along c (towards a neighbouring Sn)", "isotope": "137Ba", "quadrupole_coupling_size_MHz": 11.4, "highest_NQR_line_MHz": 5.73}, "Ba2": {"Vzz_1e21_V_per_m2": 3.53, "asymmetry": 0.8, "Vzz_axis": "along c (towards a neighbouring Ge)", "isotope": "137Ba", "quadrupole_coupling_size_MHz": 20.1, "highest_NQR_line_MHz": 11.1}, "Sn": {"Vzz_1e21_V_per_m2": -20.1, "asymmetry": 0.73}, "Ge": {"Vzz_1e21_V_per_m2": -11.6, "asymmetry": 0.67, "isotope": "73Ge", "quadrupole_coupling_size_MHz": 54.8, "highest_NQR_line_MHz": 8.79}}}, "structure": {"cell": {"a": 4.515, "b": 5.252, "c": 12.342}, "sites": [["Ba", "2a", 0, 0, 0], ["Ba", "2b", 0.5, 0, 0.2725], ["Sn", "2a", 0, 0, 0.7005], ["Ge", "2b", 0.5, 0, 0.5632]], "relaxed_in": "r²SCAN", "starting_structure": "a calculated one from the Open Quantum Materials Database"}, "ground_state": {"method": "r²SCAN", "program": "dft", "energy_above_hull_meV_per_atom": 17, "magnetic_order": "none"}, "notes_on_the_results": {"notes": ["At Sn and Ge, a coarser mesh of k-points may change the gradient by up to a quarter, or by 0.04 × 10²¹ V/m² where it is small.", "Where the asymmetry is near 1, Vzz's sign and axis say little."]}, "run_times": {"this_property": ["r²SCAN single point with electric field gradients, 2 runs (4 atoms): 15 s (2,688 k-points) and 34 s (6,804 k-points) on 16 vCPUs (AMD EPYC)."]}}